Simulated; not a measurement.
{"formula": "MgCo2Mn2O8", "space_group": "Imm2", "property": "dielectric response", "method": {"name": "r²SCAN+U (U = 2.3 eV on Co and 1.7 eV on Mn) finite displacements for the vibrations and the Born charges, by forces and Berry phases, and HSE06 perturbation theory for the electronic permittivity, at 0 K, in its magnetic order", "program": "dft", "known_error": "In our tests of this method on magnetic insulators in which HSE06 gave a value, most of them with a U, the electronic permittivity was typically 5% from the measured one (12 crystals, whose mean errors reached 10%), and the static one typically 7% (15, many measured at room temperature, whose mean errors reached 21%)."}, "notes": ["Perturbation theory here doesn't take r²SCAN with spin, so the electronic permittivity is HSE06's, on the same structure.", "The indices and the reflectance, at normal incidence, hold well below the gap and above the vibrations, and the polarisability is by Clausius and Mossotti's relation. A single permittivity is a mean over directions, and the single index and the reflectance follow from the mean electronic permittivity. The principal indices are listed lowest first, and the birefringence is their spread.", "Tensors have x along a and y in the plane of a and b, and a Born tensor is that of the atom at its site's listed position, with a row for each direction of the field. An element's sites are numbered in the structure's order.", "The listed frequencies are harmonic, at Γ and transverse, with each degenerate set given once. Stability away from Γ wasn't calculated.", "The static permittivity is for a cell that keeps its shape, so it leaves out any part from a piezoelectric strain.", "The remaining notes are on the crystal's structure and ground state.", "In our tests on oxides, the gap in r²SCAN with a U missed measured ones by 0.5 eV on average, and was about as often too wide as too narrow.", "r²SCAN+U can choose the wrong magnetic order, or give one to a crystal that really has none."], "caution": "The crystal's structure or ground state is in some doubt; see the notes after the results.", "structure": {"cell": {"a": 5.72, "b": 5.749, "c": 8.046}, "sites": [["Mg", "2a", 0, 0, 0], ["Co", "4c", 0.2471, 0, 0.3799], ["Mn", "4d", 0, 0.2448, 0.6246], ["O", "4c", 0.219, 0, 0.6161], ["O", "4c", 0.2774, 0, 0.1394], ["O", "4d", 0, 0.219, 0.3942], ["O", "4d", 0, 0.2783, 0.8641]], "relaxed_in": "r²SCAN+U (U = 2.3 eV on Co and 1.7 eV on Mn)", "starting_structure": "a calculated one from the Materials Project"}, "values": {"static_permittivity": 10.2, "electronic_permittivity": 5.31, "ionic_permittivity": 4.9, "refractive_index": 2.3, "principal_refractive_indices": [2.213, 2.313, 2.385], "birefringence": 0.172, "reflectance_below_the_gap": 0.156, "electronic_polarisability_Å3_per_formula_unit": 18.6, "static_permittivity_tensor": [[8.16, 0, 0], [0, 12.5, 0], [0, 0, 9.97]], "electronic_permittivity_tensor": [[4.9, 0, 0], [0, 5.69, 0], [0, 0, 5.35]], "born_charges_e": [{"site": "Mg", "mean": 2.17, "tensor": [[2.26, 0, 0], [0, 2.06, 0], [0, 0, 2.18]]}, {"site": "Co", "mean": 2.31, "tensor": [[3.19, 0, -1.41], [0, 1.5, 0], [-1.67, 0, 2.24]]}, {"site": "Mn", "mean": 3.95, "tensor": [[2.22, 0, 0], [0, 5.61, 2.0], [0, 1.75, 4.02]]}, {"site": "O1", "mean": -1.64, "tensor": [[-1.08, 0, 0.62], [0, -2.42, 0], [0.54, 0, -1.41]]}, {"site": "O2", "mean": -2.14, "tensor": [[-1.67, 0, 0.49], [0, -2.91, 0], [0.47, 0, -1.85]]}, {"site": "O3", "mean": -1.56, "tensor": [[-1.73, 0, 0], [0, -1.14, -0.7], [0, -0.72, -1.79]]}, {"site": "O4", "mean": -2.01, "tensor": [[-2.06, 0, 0], [0, -1.68, -0.61], [0, -0.6, -2.28]]}], "infrared_active_frequencies_cm-1": [213, 216, 274, 281, 288, 343, 370, 374, 390, 444, 448, 478, 488, 489, 494, 498, 521, 523, 528, 546, 555, 564, 591, 598, 622, 638, 670, 681, 682, 713], "permittivity_that_each_adds": [0.05, 0.02, 0.09, 0.08, 0.01, 0.19, 0.3, 0.04, 0.08, 0.01, 0.43, 0.91, 0.49, 0.35, 0.07, 0.63, 0.41, 0.0, 0.24, 0.01, 0.09, 0.04, 0.01, 0.03, 0.01, 0.03, 0.12, 0.11, 0.05, 0.0], "other_optical_frequencies_cm-1": [210, 331, 455, 493, 511, 523], "highest_polar_longitudinal_frequency_cm-1": 739}, "ground_state": {"method": "r²SCAN+U", "program": "dft", "energy_above_hull_meV_per_atom": 31, "magnetic_order": "antiferromagnetic"}, "notes_on_the_results": {"notes": ["Of the 4.90 that the ions add to the mean permittivity, 0.91 comes from the vibration at 478 cm⁻¹ (kinetic energy 87% O and 10% Mn), 0.63 from that at 498 cm⁻¹ (87% O) and 0.49 from that at 488 cm⁻¹ (72% O and 23% Co). The lowest vibration that adds 0.1 or more is at 343 cm⁻¹ (56% Co and 39% Mn), and adds 0.19. The polar vibrations' mean frequency, weighted by what each adds and taken over inverse squares, is 458 cm⁻¹. That leaves out those under 274 cm⁻¹, which together add only 0.07.", "The lowest optical vibration's kinetic energy is 47% Mn, 29% Co and 23% O, and the highest one's 99% O.", "For comparison, the crystal was relaxed again and calculated wholly in PBEsol, with a U of 3.32 eV on Co and 3.9 eV on Mn. Its volume there is 0.2% larger. Its gap on the k-mesh is then 1.43 eV. That gives a mean electronic permittivity of 6.47 and a static one of 10.9, with the lowest vibration at 205 cm⁻¹. That relaxation, and any run in PBEsol with phonons or Berry phases, count in this record's times, but not in its values.", "The remaining notes are on the crystal's structure and ground state.", "Learned potentials relaxed some other structures of this formula and put them higher, and DFT didn't calculate them, so one may still be lower."]}, "run_times": {"this_property": ["r²SCAN+U finite-difference Γ-point phonons with their ground state (26 atoms, 72 k-points, spin-polarised): 42 min on 16 vCPUs (Intel Xeon).", "r²SCAN+U single point with Berry-phase polarisation, 28 runs (26 atoms, 100 k-points, spin-polarised): 18 s to 3.6 min each on 16 vCPUs, summing to 42 min.", "HSE06 single point (26 atoms, 3×3×3 k-mesh, spin-polarised): 3.0 min on 16 vCPUs (AMD EPYC).", "HSE06 DFPT permittivity and Born charges with their ground state (26 atoms, 3×3×3 k-mesh, further k-points of its own for the field's response, spin-polarised): 9.4 min on 32 vCPUs (Intel Xeon).", "PBEsol+U single point, 2 runs (26 atoms, spin-polarised): 15 s (36 k-points) and 2.1 min (150 k-points) on 4 vCPUs (Intel Xeon 6975P-C).", "PBEsol+U relaxation (26 atoms, 36 k-points, spin-polarised, 5 steps): 12 s on 16 vCPUs (Intel Xeon).", "PBEsol+U single point with band energies (26 atoms, 150 k-points, bands at 73 k-points, spin-polarised): 4 s on one H100 GPU.", "PBEsol+U single point with band energies, 2 runs (26 atoms, 150 k-points, spin-polarised): 39 s (bands at 7 k-points) and 77 s (bands at 16 k-points) on 4 vCPUs.", "PBEsol+U DFPT Γ-point phonons, permittivity and Born charges with their ground state (26 atoms, 72 k-points, further k-points of its own for the field's response, spin-polarised): 5.4 min on 16 vCPUs (Intel Xeon).", "Together these used 30 vCPU-hours and 4 s of an H100."]}}